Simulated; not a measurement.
{"formula": "NaNpO4", "space_group": "Cmmm", "property": "Mössbauer parameters", "of": {"nucleus": "237Np"}, "method": {"name": "r²SCAN", "program": "dft", "known_error": "In our tests its isomer shifts missed 6 measured ones by 6 mm/s on average, of a range of 92."}, "notes": ["The parameters are for atoms at rest. They are calculated with harder PAW data than usual. Velocities are for the γ ray of 59.54 keV. The coupling is eQVzz, for the ground level's tabulated quadrupole moment Q of +3886 mb (Stone, IAEA, INDC(NDS)-0833, 2021).", "The isomer shift is against NpAl₂, from the density at the nucleus by a straight line that is fitted to the measured shifts of 6 sites. So few sites, of which only one is in a metal, make the known error itself unsure. The one of Np(VI) was missed by 16 mm/s when it was left out of the fit. We haven't compared this nucleus's calculated couplings with measured ones.", "Spin–orbit coupling is left out, which can move the gradients at and beside Np. In our tests it moved some heavy elements' by next to nothing, and Bi's in Bi₂Se₃ by over half.", "The remaining notes are on the crystal's structure and ground state.", "Where empty 5f levels set the gap, that in r²SCAN can be far narrower than a hybrid functional's, and we haven't tested it against measurement.", "With spin–orbit coupling a gap in r²SCAN is usually too narrow, so it needn't be nearer the real one than the gap without."], "values": {"sites": {"Np": {"isomer_shift_mm_per_s": -74, "quadrupole_coupling_mm_per_s": -257.48, "Vzz_1e21_V_per_m2": -132, "asymmetry": 0.58, "Vzz_axis": "along c"}}}, "structure": {"cell": {"a": 6.868, "b": 7.188, "c": 3.461}, "sites": [["Na", "2a", 0, 0, 0], ["Np", "2c", 0.5, 0, 0.5], ["O", "4h", 0.2353, 0, 0.5], ["O", "4i", 0, 0.3272, 0]], "relaxed_in": "r²SCAN", "starting_structure": "a calculated one from the Alexandria database"}, "ground_state": {"method": "r²SCAN", "program": "dft", "energy_above_hull_meV_per_atom": 68, "magnetic_order": "none"}, "run_times": {"this_property": ["r²SCAN single point with electric field gradients (6 atoms, 448 k-points, 800 eV cutoff): 43 s on 4 vCPUs (Intel Xeon)."]}}